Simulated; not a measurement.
{"formula": "Ag7ZnF12", "space_group": "R-3", "property": "surface energy and work function", "of": {"face": "(1 0 -1 1)", "termination": "half a plane of Ag, with F at 0.36 Å beneath it as cut"}, "method": {"name": "r²SCAN on a slab", "program": "dft", "known_error": "In our r²SCAN tests on four faces of Fe and Ni, work functions were 0.25 to 1.0 eV too low, and Fe's mean surface energy matched measurement; other magnets' are untested."}, "notes": ["The slab was started in the crystal's magnetic order, and no other was tried at the face.", "The surface stress is rough: in our test on one face of a metal, it went from 0.8 to 1.9 N/m with the mesh and the thickness.", "The cut leaves half of one plane on each side, and a face that ends in a whole plane can have very different values.", "The cut breaks 6.6 Ag–F (2.19 to 2.43 Å) bonds per nm², for the two new faces together.", "The slab is bare and stoichiometric. A learned potential (PET-OMat) chose its cut and starting positions, from which r²SCAN relaxed it. A reconstruction may have been missed, and no other thickness was tried.", "The remaining notes are on the crystal's structure and ground state.", "Without a U, r²SCAN can turn an insulating oxide or halide with moments into a metal.", "r²SCAN can give a metal moments that are too large, or that the real one lacks, and can choose the wrong order."], "caution": "Some of these results are doubtful; see the notes after them.", "values": {"surface_energy_J_per_m2": 0.23, "work_function_eV": 5.91, "tensile_surface_stress_averaged_over_directions_N_per_m": -0.1, "outer_atoms_move_out_from_slab_middle_A": {"Ag": -0.11}}, "structure": {"cell": {"a": 15.496, "c": 5.872}, "sites": [["Ag", "3a", 0, 0, 0], ["Ag", "18f", 0.0764, 0.246, 0.5065], ["Zn", "3b", 0, 0, 0.5], ["F", "18f", 0.0463, 0.603, 0.0212], ["F", "18f", 0.0461, 0.9235, 0.6989]], "relaxed_in": "r²SCAN", "starting_structure": "a calculated one from the Alexandria database", "slab": {"atoms": 80, "thickness_A": 10.8, "surface_cell": {"a": 9.16, "b": 16.57, "gamma": 94.3}}}, "ground_state": {"method": "r²SCAN", "program": "dft", "energy_above_hull_meV_per_atom": 94, "magnetic_order": "ferromagnetic"}, "notes_on_the_results": {"notes": ["The atoms of so soft a crystal can stay where the learned potential left them, with forces under the limit, so the outer atoms' moves are unsure.", "Another cut of this face gives 0.25 J/m², as the mean of its two sides.", "The remaining notes are on the crystal's structure and ground state.", "The ground state's Fermi level lies about 0.6 eV below a gap of about 1.4 eV, with 3 holes between them for every 20 atoms."]}, "run_times": {"this_property": ["The learned potential PET-OMat, first guess at the structure, which DFT may not use (20 atoms): 9 s on 4 vCPUs (AMD EPYC).", "The learned potential PET-OMat, screening and relaxations of candidate slabs, 4 runs: from 2.3 min (at most 96 atoms, 1 face) to 11 min (at most 96 atoms, 12 faces) on 16 vCPUs (AMD EPYC), summing to 21 min.", "r²SCAN relaxation in a fixed cell, 5 runs (spin-polarised, cell with vacuum): from 2.4 min (40 atoms, 28 k-points, 7 steps) to 31 min (100 atoms, 12 k-points, 29 steps) on 16 vCPUs (AMD EPYC), summing to 60 min.", "r²SCAN single point, 9 runs (spin-polarised): from 1.8 min (20 atoms, 468 k-points) to 9.2 min (100 atoms, 20 k-points, cell with vacuum) on 16 vCPUs (AMD EPYC), summing to 40 min.", "Together these used 32 vCPU-hours.", "These runs were for 5 cuts of its faces together."]}}